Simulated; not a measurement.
{"formula": "La2Ti2O7", "space_group": "P2_1", "property": "electronic permittivity and Born charges", "method": {"name": "HSE06 perturbation theory, with the ions held, on the structure from r²SCAN", "program": "dft", "known_error": "In our tests of HSE06 on 19 crystals without moments, the electronic permittivity was typically 2% from the measured one, and at worst 35% too low."}, "notes": ["Those differ slightly, which adds to the error of any difference between the runs, and can by itself fail a check.", "The indices and the reflectance, at normal incidence, hold well below the gap and above the vibrations, and the polarisability is by Clausius and Mossotti's relation. A single permittivity is a mean over directions, and the single index and the reflectance follow from the mean electronic permittivity. The principal indices are listed lowest first, and the birefringence is their spread.", "Tensors have x along a and y in the plane of a and b, and a Born tensor is that of the atom at its site's listed position, with a row for each direction of the field. An element's sites are numbered in the structure's order.", "The structure's stability wasn't tested in HSE06.", "The remaining notes are on the crystal's structure and ground state.", "In a wide-gap oxide of Ti, V, Nb, Ta, Mo or W, the gap in r²SCAN is typically 0 to 15% below the measured edge of absorption, by our tests."], "caution": "Some of these results are doubtful; see the notes after them.", "values": {"electronic_permittivity": 4.74, "refractive_index": 2.18, "principal_refractive_indices": [2.122, 2.203, 2.207], "birefringence": 0.085, "reflectance_below_the_gap": 0.137, "electronic_polarisability_Å3_per_formula_unit": 18.6, "electronic_permittivity_tensor": [[4.87, 0, 0.01], [0, 4.85, 0], [0.01, 0, 4.5]], "born_charges_e": [{"site": "La1", "mean": 4.41, "tensor": [[4.41, 0.09, 0.02], [0.14, 4.66, -0.34], [0.08, -0.47, 4.17]]}, {"site": "La2", "mean": 4.12, "tensor": [[4.33, -0.01, 0], [-0.03, 4.09, 0.46], [0.01, 0.13, 3.95]]}, {"site": "La3", "mean": 4.06, "tensor": [[4.22, -0.02, 0], [-0.03, 4.5, -0.28], [-0.02, -0.21, 3.45]]}, {"site": "La4", "mean": 4.44, "tensor": [[4.47, 0.06, -0.04], [0.15, 4.52, -0.02], [-0.07, 0.5, 4.33]]}, {"site": "Ti1", "mean": 5.47, "tensor": [[5.79, 0, 0.18], [-0.2, 5.94, -0.01], [0.15, 0.25, 4.67]]}, {"site": "Ti2", "mean": 5.53, "tensor": [[5.89, -0.59, 0.06], [0, 5.15, 0.49], [-0.15, -0.1, 5.55]]}, {"site": "Ti3", "mean": 5.42, "tensor": [[5.75, -0.55, 0], [0.08, 5.34, -0.45], [0.19, -0.03, 5.16]]}, {"site": "Ti4", "mean": 5.37, "tensor": [[5.73, 0.01, -0.18], [-0.15, 5.81, -0.02], [-0.16, -0.21, 4.56]]}, {"site": "O1", "mean": -2.78, "tensor": [[-2.39, 0.02, -0.03], [0.09, -3.13, -0.88], [0.05, -0.83, -2.81]]}, {"site": "O2", "mean": -2.98, "tensor": [[-2.33, 0.21, -0.18], [0.13, -3.5, -1.2], [-0.12, -1.13, -3.1]]}, {"site": "O3", "mean": -2.65, "tensor": [[-2.06, -0.18, 0.15], [-0.18, -3.24, 0.86], [0.18, 0.81, -2.64]]}, {"site": "O4", "mean": -2.57, "tensor": [[-1.75, 0.3, -0.33], [0.26, -2.91, 1.23], [-0.33, 1.19, -3.05]]}, {"site": "O5", "mean": -2.82, "tensor": [[-2.38, -0.07, 0.07], [-0.16, -3.04, -0.61], [0.09, -0.45, -3.04]]}, {"site": "O6", "mean": -2.82, "tensor": [[-4.63, -0.03, 0.02], [0.03, -1.81, 0.36], [0, 0.31, -2.02]]}, {"site": "O7", "mean": -2.88, "tensor": [[-4.99, 0, 0.02], [-0.01, -2.23, 0.02], [0, 0.04, -1.42]]}, {"site": "O8", "mean": -2.83, "tensor": [[-4.22, -0.01, -0.02], [0, -2.45, -0.07], [-0.01, -0.12, -1.82]]}, {"site": "O9", "mean": -2.85, "tensor": [[-4.81, 0.03, -0.05], [0.08, -1.75, 0.11], [-0.03, 0.21, -1.98]]}, {"site": "O10", "mean": -2.61, "tensor": [[-2.23, -0.23, -0.2], [-0.24, -3.64, -1.05], [-0.25, -1.02, -1.95]]}, {"site": "O11", "mean": -2.81, "tensor": [[-2.28, -0.02, -0.07], [-0.09, -2.91, 0.68], [-0.09, 0.43, -3.25]]}, {"site": "O12", "mean": -2.92, "tensor": [[-2.39, 0.22, 0.18], [0.14, -3.46, 1.02], [0.13, 1.02, -2.92]]}, {"site": "O13", "mean": -2.76, "tensor": [[-2.41, -0.03, 0.03], [-0.09, -3.11, -0.84], [-0.04, -0.77, -2.76]]}, {"site": "O14", "mean": -2.54, "tensor": [[-1.73, 0.27, 0.36], [0.24, -2.82, -1.16], [0.38, -1.1, -3.08]]}]}, "structure": {"cell": {"a": 7.784, "b": 5.564, "c": 13.078, "beta": 98.57}, "sites": [["La", "2a", 0.1474, 0, 0.0819], ["La", "2a", 0.2267, 0.5906, 0.4026], ["La", "2a", 0.2792, 0.0963, 0.6148], ["La", "2a", 0.3505, 0.5429, 0.8894], ["Ti", "2a", 0.0318, 0.5845, 0.6193], ["Ti", "2a", 0.0775, 0.0533, 0.8225], ["Ti", "2a", 0.4168, 0.5491, 0.1741], ["Ti", "2a", 0.4726, 0.0858, 0.379], ["O", "2a", 0.0334, 0.3308, 0.5178], ["O", "2a", 0.0297, 0.8959, 0.686], ["O", "2a", 0.0864, 0.7929, 0.9076], ["O", "2a", 0.1033, 0.3861, 0.7266], ["O", "2a", 0.1216, 0.2734, 0.9303], ["O", "2a", 0.1741, 0.6319, 0.1952], ["O", "2a", 0.2233, 0.0508, 0.3924], ["O", "2a", 0.2733, 0.6612, 0.5932], ["O", "2a", 0.3274, 0.0217, 0.8084], ["O", "2a", 0.3834, 0.2782, 0.1028], ["O", "2a", 0.4033, 0.7633, 0.0611], ["O", "2a", 0.4381, 0.4001, 0.3154], ["O", "2a", 0.476, 0.3302, 0.5197], ["O", "2a", 0.4897, 0.8919, 0.2704]], "relaxed_in": "r²SCAN", "starting_structure": "a measured one from the Crystallography Open Database"}, "ground_state": {"method": "r²SCAN", "program": "dft", "energy_above_hull_meV_per_atom": 0, "magnetic_order": "none"}, "notes_on_the_results": {"notes": ["The field's k-mesh was a little too coarse. So HSE06's response is corrected by two thirds of the change that r²SCAN shows from that mesh to a converged one, since HSE06's electronic permittivity changed by about that share in our tests. Uncorrected, the mean electronic permittivity is 4.71."]}, "run_times": {"this_property": ["HSE06 single point (44 atoms, 6 k-points): 45 s on 16 vCPUs (AMD EPYC).", "HSE06 DFPT permittivity and Born charges with their ground state (44 atoms, 6 k-points): 28 min on 16 vCPUs (AMD EPYC).", "r²SCAN DFPT permittivity and Born charges with their ground state (44 atoms, 6 k-points): 3.8 min on 16 vCPUs (AMD EPYC).", "r²SCAN DFPT permittivity and Born charges with their ground state (44 atoms, 18 k-points, further k-points of its own for the field's response): 51 s on 16 vCPUs (AMD EPYC).", "Together these used 8.8 vCPU-hours."]}}